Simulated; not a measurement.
{"formula": "LaFeO4", "space_group": "I4_1/amd", "property": "magnetic ground state among collinear orders", "method": {"name": "r²SCAN+U (U = 2.5 eV on Fe)", "program": "dft", "known_error": "On oxides and halides with a U in our tests, it told rightly whether a magnet has a net moment or is an antiferromagnet in 158 of 184, missed measured ordered moments by 0.3 μB on average, and gave an order to 10 of 11 that really have none. Its competing phases and elements may have used any of our builds. Put on one zero, their energies agreed within 0.13 meV per atom in nine of ten, but about one magnetic run in fifty ended in another state."}, "notes": ["The moments are spins alone, and a site's is that within a sphere whose radius is about 0.4 of its atom's shortest bond.", "In our tests on oxides, the gap in r²SCAN with a U missed measured ones by 0.5 eV on average, and was about as often too wide as too narrow."], "caution": "Some of these results are doubtful; see the notes after them.", "structure": {"origin_choice": 2, "cell": {"a": 7.383, "c": 6.618}, "sites": [["La", "4a", 0, 0.75, 0.125], ["Fe", "4b", 0, 0.25, 0.375], ["O", "16h", 0, 0.0792, 0.1995]], "relaxed_in": "r²SCAN+U (U = 2.5 eV on Fe)", "starting_structure": "a calculated one from the Alexandria database"}, "values": {"magnetic_order": "ferromagnetic", "kind_of_order_is_decided_in_this_method": false, "net_moment_μB_per_formula_unit": 3.0, "magnetisation_T": 0.39, "site_moments_μB": {"Fe": 2.38, "O": 0.05}, "list_of_orders": [{"order": "parallel spins", "energy_meV_per_magnetic_atom": 0}, {"order": "spins opposed in 3/4 of the Fe–Fe pairs at 4.05 Å, 5/12 at 6.18 Å and all at 6.62 Å", "energy_meV_per_magnetic_atom": 0.4}, {"order": "spins opposed in half of the Fe–Fe pairs at 4.05 Å, half at 6.18 Å and all at 6.62 Å", "energy_meV_per_magnetic_atom": 4.9}, {"order": "spins opposed in 1/4 of the Fe–Fe pairs at 4.05 Å, 7/12 at 6.18 Å and all at 6.62 Å", "energy_meV_per_magnetic_atom": 9.3}, {"order": "spins opposed in all of the Fe–Fe pairs at 4.05 Å, 1/3 at 6.18 Å and none at 6.62 Å", "energy_meV_per_magnetic_atom": 21}]}, "ground_state": {"method": "r²SCAN+U", "program": "dft", "energy_above_hull_meV_per_atom": 204}, "notes_on_the_results": {"notes": ["By their coarse meshes of k-points, the list's energies can be several meV off.", "The magnetic order is undecided, since the lowest states are too close to rank with confidence. One of them has opposed spins and no net moment, and the values are for another.", "This is the lowest state found from 13 collinear starts. The list's distances and energies, per Fe, are from rougher runs with fewer k-points, on the structure relaxed from parallel spins. With the two compared states relaxed and with the full k-points, the best other state lies 0.1 meV per Fe higher. The gap depends on the order: in r²SCAN+U and on the same k-points, another state, with opposed spins and no net moment, has a gap that is 0.37 eV wider. The list leaves out further states, from +10.8 up.", "The electrons with a U may settle in several states, and this is the lowest that a search found in this cell."]}}